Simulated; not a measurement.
{"property": "how strain changes a hop's barrier", "host": "bixbyite Sc2O3", "formula": "Sc2O3", "defect": "an interstitial Fe", "symbol": "Fe_i", "method": "Plane-wave PAW DFT, in a supercell of 160 sites with one k-point away from Γ, Gaussian smearing of 0.01 eV and no symmetry, at 0 K and without vibrations, dispersion or spin–orbit coupling. The starts are the lowest form and the highest saddle of the lowest path for long-range travel that a search with elastic bands had found in r²SCAN, without strain and with an older build. r²SCAN relaxed the atoms to 0.005 eV/Å without strain, and to 0.01 at each strain of the series. The saddle, to twice those forces, came from a minimum-mode search that tested its curvature and order once but not its ends, and was mostly followed by relaxations across that mode and our own Newton steps along it. HSE06 and PBEsol each moved the atoms again, without strain. Each method has its own lattice and elastic constants, and its cutoff's middle is 570 eV in r²SCAN, 510 eV in HSE06 and 510 eV in PBEsol. Each relaxed cell was searched for lower electronic states, with an open shell's net spin held. A strained one starts from the unstrained structure and magnetic order, so another form may come lower under strain. Dipoles come from the stress less the perfect supercell's, averaged over the defect's own symmetry. Charged formation energies have Kumagai and Oba's correction, with r²SCAN's static permittivity and its slope in the strain. Their dipoles take the band edge's own slope, in place of the program's estimated offset. A barrier is a plain difference of energies.", "known_error": "This kind missed its check against measurements. The main methods missed five measured migration volumes, all small, by 93% of their mean size on average. Only one was in a host with a gap, germanium, where r²SCAN has the right sign but over twice the size. No saddle's anisotropy was checked. A migration volume can depend on the supercell's size, mostly in oxides and Ge. In r²SCAN a larger supercell changed 13 of 77 migration volumes by over 10% and 0.5 Å³, with a median of 19% among those. Ten of them were among the 32 in oxides, and two among the five in Ge.", "definitions": "Strain and stress are positive in tension. The conventional cell's a lies along x and its b in the plane of x and y, and tensors are listed as xx, yy, zz, yz, xz and xy. The elastic dipole is minus the formation energy's slope in the strain, with the atoms' chemical potentials fixed. The relaxation volume is that energy's slope in the pressure, where 1 Å³ is 6.24 meV/GPa. It's the crystal's change of volume at a fixed number of sites. An atom's listed neighbours are only its nearest, and may leave out bonds that are over about a tenth longer. A charged defect's values depend on where its electrons go, and have the Fermi level tied to the valence band's top unless they name the conduction band. Where a strain splits either edge, dipoles and slopes take its mean. The barrier is the saddle's energy over the lowest form's, which needn't lie beside it, and leaves out the defect's formation. The migration dipole is the saddle's less the mean over the lowest form's orientations, and a positive migration volume means that pressure raises the barrier. Under biaxial strain the crystal is a film on the named plane with a free face, and under uniaxial stress a bar along the named direction with free sides, both by linear elasticity. Slopes are for the printed orientation under each equivalent plane or direction. The series takes at each sign the one that lowers the energy most, as if the defect could turn, and does so for the form and the saddle separately, so it gives the easiest copy of this hop, which needn't be enough for long-range travel. The barrier's slopes hold only while a strain splits the lowest form's orientations by less than kT.", "notes": ["This charge needn't be the stable one at a given Fermi level.", "All the methods share a supercell and k-point that needn't have the host's symmetry. Where an unpaired electron has nearly equal orbitals to choose from, that can pick one or turn the dipole.", "At some strains the program doubted the state or energy of the saddle (changed_orbitals)."], "host_crystal": {"space_group": "Ia-3", "a_b_c_Å": {"r²SCAN": [9.834, 9.834, 9.834], "HSE06": [9.825, 9.825, 9.825], "PBEsol": [9.788, 9.788, 9.788]}, "volume_per_atom_Å3": {"r²SCAN": 11.89, "HSE06": 11.85, "PBEsol": 11.72}, "bulk_modulus_GPa": {"r²SCAN": 182, "HSE06": 182, "PBEsol": 179}, "elastic_constants_in_r²SCAN_GPa": {"C11": 288, "C12": 129, "C44": 93}, "band_gap_eV": {"r²SCAN": 4.44, "HSE06": 5.71, "PBEsol": 3.86}, "gap_under_pressure_meV_per_GPa": {"r²SCAN": 8.3, "HSE06": 8.1, "PBEsol": 6.1}}, "lowest_form": {"charge": 1, "net_spin_μB": 3, "structure_in_r²SCAN": {"point_group_within_0.04_Å": "-3", "in_words": "One Fe lies between the sites, with 6 O at 2.15 Å and 6 Sc at 2.61 Å. The largest moments, in μB, are 2.77 on Fe.", "nearest_atoms_Å": ["Fe 0.00 0.00 0.00", "O 1.17 -1.04 -1.48", "O -1.17 1.04 1.48", "O -1.04 1.48 -1.17", "O 1.04 -1.48 1.17", "O -1.48 -1.17 -1.04", "O 1.48 1.17 1.04", "Sc -0.01 2.58 0.36", "Sc 2.58 -0.36 0.01", "Sc 0.36 0.01 2.58", "Sc 0.01 -2.58 -0.36", "Sc -2.58 0.36 -0.01", "Sc -0.36 -0.01 -2.58"]}, "Bader_charges_and_volumes_in_r²SCAN": "Fe +0.89 e and 9.9 Å³; the perfect host's O -1.40 e and 14.1 Å³; the perfect host's Sc +2.10 e and 8.6 Å³", "elastic_dipole_eV": {"r²SCAN": [8.3, 8.3, 8.3, -0.1, -0.1, 0.1], "HSE06": [8.3, 8.3, 8.3, 0.1, 0.1, -0.1], "PBEsol": [7.8, 7.8, 7.8, -0.4, -0.4, 0.4]}, "relaxation_volume_Å3": {"r²SCAN": 7.3, "HSE06": 7.3, "PBEsol": 7.0}, "relaxation_volume_with_the_Fermi_level_at_the_conduction_band_Å3": {"r²SCAN": 8.6, "HSE06": 8.6, "PBEsol": 8.0}}, "saddle": {"charge": 1, "net_spin_μB": 3, "structure_in_r²SCAN": {"point_group_within_0.04_Å": "1", "in_words": "One Fe lies between the sites, with 3 O at 1.81 to 1.96 Å and 2 Sc at 2.39 to 2.48 Å. The host's other largest moves are Sc by 0.45 Å. The largest moments, in μB, are 2.67 on Fe and 0.11 on O.", "nearest_atoms_Å": ["Fe 0.00 0.00 0.00", "O 0.98 -1.42 -0.54", "O -1.59 0.97 -0.35", "O 0.35 0.95 1.68", "Sc -0.73 -0.54 -2.21", "Sc 2.16 -0.49 1.11"]}, "Bader_charges_and_volumes_in_r²SCAN": "Fe +0.80 e and 11.3 Å³", "elastic_dipole_eV": {"r²SCAN": [13.2, 15.7, 13.1, 1.1, 3.8, -3.6], "HSE06": [13.4, 16.0, 13.4, 1.2, 4.1, -3.8], "PBEsol": [11.9, 14.7, 11.7, 1.5, 4.3, -3.4]}, "relaxation_volume_Å3": {"r²SCAN": 12.3, "HSE06": 12.5, "PBEsol": 11.4}, "relaxation_volume_with_the_Fermi_level_at_the_conduction_band_Å3": {"r²SCAN": 13.6, "HSE06": 13.8, "PBEsol": 12.4}}, "hop": {"largest_moves_between_its_ends": "Fe by (-1.2, -1.1, 1.2) Å", "barrier_eV": {"r²SCAN": 1.33, "HSE06": 1.42, "PBEsol": 1.29}, "migration_dipole_eV": {"r²SCAN": [4.9, 7.4, 4.7, 1.1, 3.8, -3.6], "HSE06": [5.1, 7.7, 5.1, 1.2, 4.1, -3.8], "PBEsol": [4.1, 6.8, 3.8, 1.5, 4.3, -3.4]}, "migration_volume_Å3": {"r²SCAN": 5.0, "HSE06": 5.2, "PBEsol": 4.4}, "slopes_of_the_barrier": {"meV_per_%_of_biaxial_strain": {"(0 0 1)": {"r²SCAN": -81, "HSE06": -83, "PBEsol": -74}, "(0 1 0)": {"r²SCAN": -30, "HSE06": -34, "PBEsol": -16}, "(1 0 0)": {"r²SCAN": -77, "HSE06": -83, "PBEsol": -69}}, "meV_per_%_of_strain_under_uniaxial_stress": {"[1 1 0]": {"r²SCAN": 13, "HSE06": 15, "PBEsol": 15}, "[1 -1 0]": {"r²SCAN": -75, "HSE06": -79, "PBEsol": -71}, "[1 0 -1]": {"r²SCAN": 36, "HSE06": 38, "PBEsol": 48}, "[1 0 1]": {"r²SCAN": -59, "HSE06": -64, "PBEsol": -60}, "[0 1 -1]": {"r²SCAN": -16, "HSE06": -16, "PBEsol": -7}, "[0 1 1]": {"r²SCAN": -43, "HSE06": -47, "PBEsol": -45}}}, "classical_rates_with_an_assumed_prefactor_of_1e13_per_s": {"at_400_°C": {"log10_of_hops_per_s": {"r²SCAN": 3.0, "HSE06": 2.3, "PBEsol": 3.3}, "factor_at_1_GPa_of_pressure": {"r²SCAN": 0.58, "HSE06": 0.57, "PBEsol": 0.62}, "range_of_the_methods_in_decades": 1.0}}}, "agreement_of_the_methods": "Each of the defect's volumes and slopes has 3 methods. Of the 14 that aren't close to zero, they agree on every sign, and their range is a median 11% of the largest size.", "series_in_r²SCAN": {"hydrostatic_pressure": {"volume_change_%": [-1.5, 0.0, 1.5], "pressure_GPa": [2.83, 0.0, -2.64], "lowest_form": {"mean_distance_from_Fe_to_its_6_nearest_O_Å": [2.143, 2.151, 2.16]}, "saddle": {"mean_distance_from_Fe_to_its_3_nearest_O_Å": [1.879, 1.886, 1.894]}, "barrier_eV": [1.419, 1.332, 1.248]}, "biaxial_strain_on_(0 0 1)_unless_another_is_named": {"strain_%": [-2.0, -1.0, 0.0, 1.0, 2.0], "stress_GPa": [-6.42, -3.11, 0.0, 2.92, 5.64], "volume_change_per_unit_strain": 1.1, "lowest_form": {"mean_distance_from_Fe_to_its_6_nearest_O_Å": [2.139, 2.145, 2.151, 2.158, 2.164]}, "saddle": {"plane": ["(0 1 0)", "(0 1 0)", null, "(0 0 1)", "(0 0 1)"], "mean_distance_from_Fe_to_its_3_nearest_O_Å": [1.879, 1.882, 1.886, 1.893, 1.901]}, "barrier_eV": [1.393, 1.362, 1.332, 1.248, 1.155]}, "uniaxial_stress_along_[1 1 0]_unless_another_is_named": {"strain_%": [-1.0, 0.0, 1.0], "stress_GPa": [-2.34, 0.0, 2.25], "volume_change_per_unit_strain": 0.42, "lowest_form": {"direction": ["[1 -1 0]", null, "[1 1 0]"], "mean_distance_from_Fe_to_its_6_nearest_O_Å": [2.146, 2.151, 2.15]}, "saddle": {"direction": ["[1 0 -1]", null, "[1 -1 0]"], "mean_distance_from_Fe_to_its_3_nearest_O_Å": [1.884, 1.886, 1.891]}, "barrier_eV": [1.295, 1.332, 1.26]}}, "run_times": ["r²SCAN relaxation and search for lower states of the perfect supercell, in the DFT code (160 atoms): 311 s on 8 vCPUs (AMD EPYC).", "r²SCAN relaxation and search for lower states, in the DFT code (161 atoms): 458 s on 8 vCPUs (AMD EPYC 9755).", "r²SCAN relaxations and searches for lower states under strain of the perfect supercell, in the DFT code, 6 runs (160 atoms): 551 to 1,122 s each on 8 vCPUs (AMD EPYC).", "r²SCAN relaxations and searches for lower states under strain, in the DFT code (161 atoms): 3,898 s on 8 vCPUs (AMD EPYC 9755).", "r²SCAN saddle search and search for lower states, in the DFT code (161 atoms): 5,737 s on 8 vCPUs (AMD EPYC 9755).", "r²SCAN saddle searches and searches for lower states under strain, in the DFT code (161 atoms): 14,711 s on 8 vCPUs (AMD EPYC).", "HSE06 relaxation and search for lower states of the perfect supercell, in the DFT code (160 atoms): 33 s on one H200.", "HSE06 relaxation and search for lower states, in the DFT code (161 atoms): 41 s on one H100.", "HSE06 saddle search and search for lower states, in the DFT code (161 atoms): 73 s on one H100.", "PBEsol relaxation and search for lower states of the perfect supercell, in the DFT code (160 atoms): 114 s on 8 vCPUs (AMD EPYC).", "PBEsol relaxation and search for lower states, in the DFT code (161 atoms): 293 s on 8 vCPUs (AMD EPYC 9755).", "PBEsol saddle search and search for lower states, in the DFT code (161 atoms): 1,080 s on 8 vCPUs (AMD EPYC 9755)."]}